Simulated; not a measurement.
{"formula": "Sn2GeF8", "space_group": "C2/m", "property": "electronic permittivity and Born charges", "method": {"name": "HSE06 perturbation theory, with the ions held, on the structure from r²SCAN+rVV10", "program": "dft", "known_error": "In our tests of HSE06 on 19 crystals without moments, the electronic permittivity was typically 2% from the measured one, and at worst 35% too low."}, "notes": ["The indices and the reflectance, at normal incidence, hold well below the gap and above the vibrations, and the polarisability is by Clausius and Mossotti's relation. A single permittivity is a mean over directions, and the single index and the reflectance follow from the mean electronic permittivity. The principal indices are listed lowest first, and the birefringence is their spread.", "Tensors have x along a and y in the plane of a and b, and a Born tensor is that of the atom at its site's listed position, with a row for each direction of the field. An element's sites are numbered in the structure's order.", "The values leave out spin–orbit coupling.", "The remaining notes are on the crystal's structure and ground state.", "The gap of a halide in r²SCAN+rVV10 is typically 25 to 35% too narrow, by our tests."], "caution": "Some of these results are doubtful; see the notes after them.", "values": {"electronic_permittivity": 2.65, "refractive_index": 1.63, "principal_refractive_indices": [1.604, 1.638, 1.642], "birefringence": 0.037, "reflectance_below_the_gap": 0.057, "electronic_polarisability_Å3_per_formula_unit": 14.6, "electronic_permittivity_tensor": [[2.68, 0, -0.01], [0, 2.7, 0], [-0.01, 0, 2.57]], "born_charges_e": [{"site": "Sn", "mean": 2.96, "tensor": [[2.86, 0, 0.41], [0, 3.0, 0], [0.32, 0, 3.0]]}, {"site": "Ge", "mean": 4.21, "tensor": [[4.3, 0, -0.43], [0, 4.55, 0], [0.23, 0, 3.78]]}, {"site": "F1", "mean": -1.23, "tensor": [[-2.1, 0, 0.66], [0, -0.69, 0], [0.46, 0, -0.9]]}, {"site": "F2", "mean": -1.28, "tensor": [[-1.3, 0, -0.43], [0, -0.46, 0], [-0.34, 0, -2.07]]}, {"site": "F3", "mean": -1.28, "tensor": [[-0.8, -0.21, -0.21], [-0.32, -2.06, -0.56], [-0.28, -0.38, -0.96]]}]}, "structure": {"cell": {"a": 9.406, "b": 7.13, "c": 5.32, "beta": 105.67}, "sites": [["Sn", "4i", 0.355, 0, 0.7097], ["Ge", "2a", 0, 0, 0], ["F", "4i", 0.1148, 0, 0.7795], ["F", "4i", 0.3999, 0, 0.1167], ["F", "8j", 0.1152, 0.1785, 0.1966]], "relaxed_in": "r²SCAN+rVV10", "starting_structure": "a calculated one from the Alexandria database"}, "ground_state": {"method": "r²SCAN+rVV10", "program": "dft", "energy_above_hull_meV_per_atom": 24, "magnetic_order": "none"}, "notes_on_the_results": {"notes": ["Light that passes straight through the layers has indices of 1.638 and 1.642, which differ by 0.004.", "The structure's stability wasn't tested in HSE06. In r²SCAN+rVV10 a vibration at Γ is imaginary, at 30i cm⁻¹."]}, "run_times": {"this_property": ["HSE06 single point (11 atoms, 18 k-points): 11 s on 16 vCPUs (Intel Xeon).", "HSE06 DFPT permittivity and Born charges with their ground state (11 atoms, 18 k-points, further k-points of its own for the field's response): 63 s on 16 vCPUs (Intel Xeon).", "Together these used 20 vCPU-minutes."]}}